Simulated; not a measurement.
{"formula": "Sr3AuIn3", "space_group": "C2/m", "property": "relaxed structure and formation energy", "method": {"name": "r²SCAN", "program": "dft", "known_error": "On alloys and other crystals with few anions or none in our tests, it missed measured formation enthalpies by 0.05 eV per atom and volumes by 1.5% on average. Its competing phases and elements may have used any of our builds. Put on one zero, their energies agreed within 0.13 meV per atom in nine of ten, but about one magnetic run in fifty ended in another state."}, "notes": ["A learned potential took the relaxation's first steps, and DFT finished it. No distortion of lower symmetry was looked for, except any that an order of spins or orbitals brings, so the crystal may be unstable against one.", "The values with spin–orbit coupling rest on a further run, with no atom moved. All the others leave it out.", "The hull is built from a list of measured and predicted phases of these elements, in the same method. Most of those were relaxed by a learned potential and then loosely by DFT, which in a few left the potential's cell as it was.", "In our tests the cohesive energies of 22 transition metals missed by 0.4 eV per atom on average, and a compound carries its elements' errors in proportion.", "The states at the Fermi level are averaged over about 0.1 eV.", "A label such as Sr1 counts that element's sites, in the structure's order.", "The formation energy is relative to fcc Sr (ferromagnetic in r²SCAN, unlike the real metal; the moments lower that metal by about 8 meV per Sr atom), fcc Au and tetragonal In.", "Our list of phases has no other structure of this formula, so none was compared."], "values": {"formation_energy_eV_per_atom": -0.608, "energy_above_hull_meV_per_atom": 54, "cohesive_energy_eV_per_atom": 2.89, "band_gap_eV": 0.0, "states_at_fermi_level_per_eV_per_atom": 0.62, "unenhanced_sommerfeld_coefficient_mJ_per_K2_per_mol_of_atoms": 1.47, "density_g_per_cm3": 5.99, "volume_Å3_per_atom": 31.87, "magnetic_order": "none", "formation_energy_with_spin_orbit_eV_per_atom": -0.616, "band_gap_with_spin_orbit_eV": 0.0, "states_at_fermi_level_with_spin_orbit_per_eV_per_atom": 0.61, "dimensions_of_bonding": 3, "is_polar": false, "nearest_neighbours_Å": {"Au–In": 2.85, "In–In": 3.08, "Sr–Au": 3.27, "Sr–In": 3.45}, "neighbours": {"Sr1": "3 Au (2 at 3.28 and 1 at 3.81 Å), 7 In at 3.46 to 3.79 Å and 1 Sr at 3.98 Å", "Sr2": "7 In (2 at 3.45, 2 at 3.47 and 3 at 3.50 Å) and 6 Sr (2 at 4.20, 2 at 4.28 and 2 at 4.32 Å)", "Sr3": "2 Au at 3.27 Å, 6 In at 3.47 to 3.70 Å and 7 Sr (2 at 4.27, 3 at 4.28 and 2 at 4.32 Å)", "Au": "4 In (2 at 2.85, 1 at 2.89 and 1 at 2.93 Å) and 5 Sr (2 at 3.27, 2 at 3.28 and 1 at 3.81 Å)", "In1": "3 Au (2 at 2.85 and 1 at 2.93 Å), 2 In at 3.29 Å and 6 Sr at 3.63 to 3.79 Å", "In2": "2 In at 3.08 and 3.13 Å (109° apart) and 7 Sr (2 at 3.47, 3 at 3.50 and 2 at 3.52 Å)", "In3": "1 Au at 2.89 Å, 1 In at 3.08 Å (Au–In–In 109°) and 7 Sr at 3.45 to 3.55 Å"}, "lowest_mixture_of_other_formulas": [{"formula": "SrIn2", "space_group": "P6_3/mmc", "share_of_atoms": 0.429, "formation_energy_eV_per_atom": -0.621, "structure_is_from": "the Materials Project"}, {"formula": "SrAu", "space_group": "P2_1/m", "share_of_atoms": 0.286, "formation_energy_eV_per_atom": -0.822, "structure_is_from": "the Materials Project"}, {"formula": "SrIn", "space_group": "Fdd2", "share_of_atoms": 0.286, "formation_energy_eV_per_atom": -0.564, "structure_is_from": "the Materials Project"}], "energy_above_that_mixture_meV_per_atom": 54}, "structure": {"cell": {"a": 12.518, "b": 4.322, "c": 17.126, "beta": 105.59}, "sites": [["Sr", "4i", 0.0071, 0, 0.3853], ["Sr", "4i", 0.1195, 0, 0.9234], ["Sr", "4i", 0.2327, 0, 0.2369], ["Au", "4i", 0.3015, 0, 0.6283], ["In", "4i", 0.3206, 0, 0.4613], ["In", "4i", 0.3991, 0, 0.9225], ["In", "4i", 0.4872, 0, 0.7712]], "relaxed_in": "r²SCAN", "before_relaxation": {"source": "a calculated one from the Alexandria database", "space_group": "C2/m", "cell": {"a": 12.349, "b": 4.498, "c": 17.089, "beta": 106.85}, "sites": [["Sr", "4i", 0.0134, 0, 0.3846], ["Sr", "4i", 0.1157, 0, 0.9232], ["Sr", "4i", 0.2366, 0, 0.2364], ["Au", "4i", 0.2854, 0, 0.6254], ["In", "4i", 0.3311, 0, 0.4625], ["In", "4i", 0.3957, 0, 0.9224], ["In", "4i", 0.4821, 0, 0.7696]]}}, "notes_on_the_results": {"notes": ["No lower state came from starting with parallel or opposed spins."]}, "run_times": {"relaxation_and_ground_state": ["The learned potential PET-MAD, first guess at the structure, which DFT may not use (14 atoms): 9 s on 4 vCPUs (Intel Xeon).", "r²SCAN single point (14 atoms, 25 k-points, spin-polarised): 57 s on 4 vCPUs (Intel Xeon).", "r²SCAN single point, 11 runs: from 6 s (14 atoms, 96 k-points, light settings) to 87 s (28 atoms, 48 k-points, spin-polarised, light settings) on 16 vCPUs, summing to 4.6 min.", "r²SCAN relaxation, 2 runs (14 atoms): 23 s (108 k-points, 6 steps) and 57 s (225 k-points, 10 steps) on 16 vCPUs (AMD EPYC).", "r²SCAN single point with band energies (14 atoms, 120 k-points, bands at 138 k-points): 20 s on 16 vCPUs (AMD EPYC).", "r²SCAN single point with density of states (14 atoms, 54 k-points, 432-point k-mesh for the density of states): 22 s on 16 vCPUs (AMD EPYC).", "r²SCAN+SOC single point with density of states (14 atoms, 54 k-points, 432-point k-mesh for the density of states): 82 s on 16 vCPUs (AMD EPYC).", "Together these used 2.2 vCPU-hours."]}}